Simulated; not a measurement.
{"formula": "Sc4CoAl3", "space_group": "P4/mmm", "property": "plasma frequency and Fermi velocity", "method": {"name": "r²SCAN", "program": "The DFT code and BoltzTraP2 26.3.1", "known_error": "In our tests on 28 metals, its plasma frequencies missed the measured ones by 13% in the median and were mostly too high, most of all in the magnets Fe and FeSn, at 1.7 and 2.6 times the measured."}, "notes": ["BoltzTraP2 interpolated the bands from 144 irreducible k-points. The sums over the Fermi surface are at 300 K, without spin–orbit coupling. The plasma frequency is Drude's, unscreened. All electrons are taken to have one mean free path λ, which isn't calculated. Correlations that make electrons heavier are left out.", "These are the figures of the magnetic order that is given, and can change much with that order.", "The remaining notes are on the crystal's structure and ground state.", "r²SCAN can give a metal moments that are too large, or that the real one lacks, and can choose the wrong order."], "caution": "The crystal's structure or ground state is in some doubt; see the notes after the results.", "values": {"plasma_frequency_eV": 3.28, "rms_fermi_velocity_1e5_m_per_s": 4.55, "resistivity_times_mean_free_path_1e-16_ohm_m2": 22.9, "lowest_plasma_frequency_eV": 2.72, "highest_plasma_frequency_eV": 3.53, "resistivity_times_mean_free_path_along_best_axis_1e-16_ohm_m2": 20.2, "resistivity_times_mean_free_path_along_worst_axis_1e-16_ohm_m2": 31.0, "spin_polarisation_of_current_percent": 24}, "structure": {"cell": {"a": 3.28, "c": 13.658}, "sites": [["Sc", "2g", 0, 0, 0.1091], ["Sc", "2g", 0, 0, 0.3692], ["Co", "1c", 0.5, 0.5, 0], ["Al", "1d", 0.5, 0.5, 0.5], ["Al", "2h", 0.5, 0.5, 0.2392]], "relaxed_in": "r²SCAN", "starting_structure": "a calculated one from the Alexandria database"}, "ground_state": {"method": "r²SCAN", "program": "dft", "energy_above_hull_meV_per_atom": 0, "magnetic_order": "ferromagnetic", "kind_of_order_is_decided_in_this_method": false}, "notes_on_the_results": {"notes": ["The plasma frequency is 3.53 eV in the ab plane and 2.72 along c, with a root mean square of 3.28.", "The resistivity times λ is 20.2 × 10⁻¹⁶ Ω m² in the ab plane and 31.0 along c, with a harmonic mean of 22.9.", "The mean plasma frequency is 2.58 eV for the majority spin and 2.02 eV for the minority spin, which add in squares. In these sums the two spins have 0.23 and 0.14 states per eV and atom, with root-mean-square velocities of 4.51 and 4.61 × 10⁵ m/s. With one relaxation time, the current's spin polarisation is 24%, in favour of the majority spin.", "The remaining notes are on the crystal's structure and ground state.", "The magnetic order is undecided, since the lowest states are too close to rank with confidence."]}, "run_times": {"this_property": ["r²SCAN single point with band energies, 3 runs (8 atoms, 676 k-points, spin-polarised): from 9 s (bands at 63 k-points) to 17 s (bands at 320 k-points) on 16 vCPUs (AMD EPYC), summing to 36 s.", "BoltzTraP2, band interpolation and Boltzmann transport, 2 runs (8 atoms): 6 s (10 bands, 63 irreducible k-points) and 6 s (12 bands, 144 irreducible k-points) on 4 vCPUs (AMD EPYC).", "Together these used 10 vCPU-minutes."]}}